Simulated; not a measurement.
{"formula": "CePu2O4", "space_group": "Fd-3m", "property": "relaxed structure and formation energy", "method": {"name": "r²SCAN+U (U = 1 eV on Ce and 1 eV on Pu)", "program": "dft", "known_error": "On 18 oxides and halides of Np and Pu in our tests, each left out of the fit of its elements' energies, it missed measured formation enthalpies by 0.04 eV per atom on average, but, partly against estimated enthalpies, it put some halides 0.05 to 0.27 too low."}, "notes": ["A learned potential took the relaxation's first steps, and DFT finished it. No distortion of lower symmetry was looked for, except any that an order of spins or orbitals brings, so the crystal may be unstable against one.", "The values with spin–orbit coupling rest on a further run, with no atom moved and the spins started along c. All the others leave it out.", "The hull is built from a list of measured and predicted phases of these elements, in the same method. Most of those were relaxed by a learned potential and then loosely by DFT, which in a few left the potential's cell as it was.", "The energies of the metals with a U, and of O₂, F₂ and Cl₂, each have a shift that is fitted to measured formation enthalpies.", "The density takes Pu's mass number as 244.", "The states at the Fermi level are averaged over about 0.1 eV.", "The formation energy is relative to Ce's fitted energy, Pu's fitted energy and O₂'s fitted energy.", "Our list of phases has no other structure of this formula, so none was compared.", "The moments on plutonium are the spins alone, without the orbital moment, which opposes the spin and is usually as large or larger. The real moments on plutonium, and their order, may be quite different, or they may vanish. With five 5f electrons plutonium's real moment is about 1 μB at most, and with six it is zero, so a larger spin here doesn't mean a larger real moment.", "Plutonium has no stable isotope, so this crystal is radioactive.", "The formation energy isn't corrected for spin–orbit coupling.", "r²SCAN+U can choose the wrong magnetic order, or give one to a crystal that really has none."], "caution": "Some of these results are doubtful; see the notes after them.", "structure": {"origin_choice": 2, "cell": {"a": 10.03}, "sites": [["Ce", "8a", 0.125, 0.125, 0.125], ["Pu", "16d", 0.5, 0.5, 0.5], ["O", "32e", 0.2609, 0.2609, 0.2609]], "relaxed_in": "r²SCAN+U (U = 1 eV on Ce and 1 eV on Pu)", "before_relaxation": {"source": "a calculated one from the Open Quantum Materials Database", "space_group": "Fd-3m", "origin_choice": 2, "cell": {"a": 10.044}, "sites": [["Ce", "8a", 0.125, 0.125, 0.125], ["Pu", "16d", 0.5, 0.5, 0.5], ["O", "32e", 0.2593, 0.2593, 0.2593]]}}, "values": {"formation_energy_eV_per_atom": -3.304, "energy_above_hull_meV_per_atom": 145, "band_gap_eV": 0.0, "states_at_fermi_level_per_eV_per_atom": 0.48, "unenhanced_sommerfeld_coefficient_mJ_per_K2_per_mol_of_atoms": 1.14, "density_g_per_cm3": 9.11, "volume_Å3_per_atom": 18.02, "magnetic_order": "ferromagnetic", "kind_of_order_is_decided_in_this_method": true, "net_moment_μB_per_formula_unit": 11.95, "band_gap_with_spin_orbit_eV": 0.0, "states_at_fermi_level_with_spin_orbit_per_eV_per_atom": 0.44, "dimensions_of_bonding": 3, "is_polar": false, "nearest_neighbours_Å": {"Ce–O": 2.36, "Pu–O": 2.4}, "neighbours": {"Ce": "4 O at 2.36 Å [CeO₄ tetrahedron]", "Pu": "6 O at 2.40 Å [PuO₆ octahedron, angles 85 to 95°]", "O": "1 Ce at 2.36 Å and 3 Pu at 2.40 Å"}, "shortest_distances_of_other_pairs_Å": {"Pu–Pu": 3.55}, "lowest_mixture_of_other_formulas": [{"formula": "Ce3Pu5O12", "space_group": "I2_12_12_1", "share_of_atoms": 0.952, "formation_energy_eV_per_atom": -3.622, "structure_is_by_analogy": true}, {"formula": "Pu", "share_of_atoms": 0.048}], "energy_above_that_mixture_meV_per_atom": 145}, "notes_on_the_results": {"notes": ["Through its 4 O, Ce shares corners with 12 Pu. Through its 6 O, Pu shares edges with 6 Pu, and corners with 6 Ce.", "The relaxed crystal is itself among the listed phases, one from OQMD.", "The lowest calculated mixture of competing phases rests on the fitted energy of Pu, with which that metal's compounds can be off by 1 eV for each of its atoms. Alloys and other metal-rich compounds of Pu are left out in r²SCAN+U, and one of them might lower the mixture.", "An order of the f orbitals strains the crystal by up to 0.3% and shifts atoms by up to 0.04 Å, which is averaged out in the structure that is given. Before that averaging, 3/4 of Pu has 6 O (4 at 2.39 and 2 at 2.42 Å) and 1/4 has 6 O (4 at 2.41 and 2 at 2.44 Å); Ce has 4 O (1 at 2.33, 1 at 2.36 and 2 at 2.38 Å).", "Occupations of the f shells' natural orbitals, out of 1 for each spin, with U = 1 eV on Ce and 1 eV on Pu: Ce, majority 0.96, 0.25, 0.02, 0.01 × 4 and minority 0.02, 0.01 × 6; Pu, majority 0.99 × 2, 0.98, 0.97, 0.96, 0.18, 0.12 and minority 0.04 × 2, 0.03, 0.02 × 2, 0.01, 0.00. These 5f orbitals are found without spin–orbit coupling, which would mix them, so the real states are combinations of them.", "The electrons with a U may settle in several states, and this is the lowest that a search found in this cell. The orbitals with a U have less symmetry than the starting structure, and the atoms were free to follow. The moment on Ce is the spin alone, without the orbital moment, which opposes the spin and is usually larger.", "The crystal comes out as a metal with its U, which suits insulators: a U favours moments, and an order of charges or orbitals that would open a gap can be missed."]}, "run_times": {"relaxation_and_ground_state": ["The learned potential PET-OMat, first guess at the structure, which DFT may not use (14 atoms): 8 s on 4 vCPUs (Intel Xeon).", "r²SCAN+U single point, 6 runs (14 atoms, spin-polarised): from 44 s (24 k-points, light settings) to 12 min (48 k-points) on 4 vCPUs (Intel Xeon), summing to 33 min.", "r²SCAN+U single point, 16 runs (spin-polarised, light settings): from 49 s (14 atoms, 120 k-points) to 4.2 min (28 atoms, 60 k-points) on 16 vCPUs, summing to 27 min.", "r²SCAN+U search for the lowest filling of the orbitals, 3 runs (14 atoms, spin-polarised, light settings): from 52 s to 12 min (both of those: 2×2×2 k-mesh) on 4 vCPUs (Intel Xeon), summing to 22 min.", "r²SCAN+U relaxation, 6 runs (14 atoms, spin-polarised): from 5.9 min (144 k-points, 4 steps) to 24 min (144 k-points, 10 steps) on 16 vCPUs (Intel Xeon), summing to 72 min.", "r²SCAN+U single point with band energies (14 atoms, 7×7×7 k-mesh, bands at 246 k-points, spin-polarised): 5.0 min on 16 vCPUs (Intel Xeon).", "r²SCAN+U single point with density of states (14 atoms, 4×4×4 k-mesh, 8×8×8 k-mesh for the density of states, spin-polarised): 1.8 min on 16 vCPUs (Intel Xeon).", "r²SCAN+U+SOC single point with density of states (14 atoms, 4×4×4 k-mesh, 8×8×8 k-mesh for the density of states): 17 min on 16 vCPUs (Intel Xeon).", "Together these used 36 vCPU-hours."]}}